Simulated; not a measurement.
{"formula": "VO(PO4)", "space_group": "P4_2/mbc", "property": "refractive index and optical absorption", "method": {"name": "r²SCAN by independent particles, moved to HSE06's gap, without excitons, local fields, phonons or spin–orbit coupling", "program": "dft", "known_error": "In our tests on 54 crystals with direct gaps over 1.2 eV, it missed the refractive index measured below the gap by 3% on average, while Abbe numbers were about a quarter too high, and absorption near the edge was often only half the measured."}, "notes": ["The onsets share the error of HSE06's gap. In our tests on 25 oxides of early transition metals to which it gave 2 to 4 eV, HSE06 missed the measured gap, mostly an edge of absorption, by 0.4 eV on average, and was usually too wide.", "The remaining notes are on the crystal's structure and ground state.", "In our tests on thirteen oxides of pentavalent V, the gap in r²SCAN was from 13% narrower than the measured one to 30% wider, and more often wider."], "structure": {"cell": {"a": 9.094, "c": 8.648}, "sites": [["V", "8h", 0.092, 0.2492, 0], ["P", "4b", 0, 0, 0.25], ["P", "4d", 0, 0.5, 0.25], ["O", "8h", 0.2528, 0.3092, 0], ["O", "16i", 0.0042, 0.6378, 0.149], ["O", "16i", 0.0968, 0.0992, 0.1495]], "relaxed_in": "r²SCAN", "starting_structure": "a calculated one from the Materials Project"}, "values": {"refractive_index_at_long_wavelengths": 1.94, "electronic_permittivity": 3.76, "refractive_index_at_589_nm": 2.01, "refractive_index_at_589_nm_by_polarisation": {"across c": 2.01, "along c": 2.03}, "birefringence_at_long_wavelengths": 0.003, "birefringence_at_589_nm": 0.026, "abbe_number": 16, "onset_of_direct_absorption_at_1_per_μm_eV": 3.63, "onset_above_band_gap_eV": 0.21, "onset_of_direct_absorption_at_10_per_μm_eV": 3.79, "direct_absorption_at_589_nm_per_μm": 0, "efficiency_of_an_ideal_solar_cell_0.5_μm_thick_by_direct_absorption_percent": 0.9}, "ground_state": {"method": "r²SCAN", "program": "dft", "energy_above_hull_meV_per_atom": 11, "magnetic_order": "none"}, "notes_on_the_results": {"notes": ["Every transition is moved up by 1.30 eV, which makes the least direct gap 3.42 eV, as in HSE06. That is also its band gap.", "The transition across r²SCAN's least direct gap, at Γ, is forbidden or nearly so: its Kane energy 2|p|²/m is under 0.01 eV. The first transition at that point whose mean Kane energy is 1 eV or more lies 1.14 eV higher.", "The polarisations' onsets lie close together: their spread, from where one reaches 1 per μm to where all do, is 0.08 eV.", "Up to 10 eV, the mean ε₂, smoothed by 0.1 eV, has 6 peaks, of which the lowest in energy and the most prominent are 4.7 at 4.3 eV, 3.5 at 6.7 eV, 3.5 at 8.1 eV and 2.8 at 9.2 eV.", "The remaining notes are on the crystal's structure and ground state.", "The crystal lies 11 meV per atom above another structure of this formula, a measured one (COD 1526138) in space group Pnma."]}, "run_times": {"this_property": ["HSE06 single point with band energies (56 atoms, 3×3×3 k-mesh, bands at 5 k-points): 47 s on 32 vCPUs (AMD EPYC).", "r²SCAN single point with independent-particle optics (56 atoms, 36 k-points, 389 bands, k·p interpolation between the k-points): 70 s on 16 vCPUs (AMD EPYC).", "r²SCAN single point with independent-particle optics (56 atoms, 36 k-points, 1 k-point for the optics, 117 empty bands): 29 s on 16 vCPUs (AMD EPYC).", "Together these used 51 vCPU-minutes."]}}